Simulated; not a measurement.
{"formula": "PdPtAu2Sn6", "space_group": "P2_1/c", "property": "plasma frequency and Fermi velocity", "method": {"name": "r²SCAN", "program": "The DFT code and BoltzTraP2 26.3.1", "known_error": "In our tests on 28 metals, its plasma frequencies missed the measured ones by 13% in the median and were mostly too high, most of all in the magnets Fe and FeSn, at 1.7 and 2.6 times the measured."}, "notes": ["BoltzTraP2 interpolated the bands from 6902 irreducible k-points. The sums over the Fermi surface are at 300 K, without spin–orbit coupling. The plasma frequency is Drude's, unscreened. All electrons are taken to have one mean free path λ, which isn't calculated. Correlations that make electrons heavier are left out."], "values": {"plasma_frequency_eV": 3.69, "rms_fermi_velocity_1e5_m_per_s": 6.02, "resistivity_times_mean_free_path_1e-16_ohm_m2": 23.3, "lowest_plasma_frequency_eV": 3.66, "highest_plasma_frequency_eV": 3.72, "resistivity_times_mean_free_path_along_best_axis_1e-16_ohm_m2": 22.3, "resistivity_times_mean_free_path_along_worst_axis_1e-16_ohm_m2": 24.3}, "structure": {"cell": {"a": 7.185, "b": 6.586, "c": 11.982, "beta": 126.44}, "sites": [["Pd", "2a", 0, 0, 0], ["Pt", "2d", 0.5, 0, 0.5], ["Au", "4e", 0.2056, 0.1637, 0.7291], ["Sn", "4e", 0.092, 0.1663, 0.411], ["Sn", "4e", 0.2534, 0.6519, 0.416], ["Sn", "4e", 0.4137, 0.5369, 0.7507]], "relaxed_in": "r²SCAN", "starting_structure": "a calculated one from the Alexandria database"}, "ground_state": {"method": "r²SCAN", "program": "dft", "energy_above_hull_meV_per_atom": 59, "magnetic_order": "none"}, "notes_on_the_results": {"notes": ["The plasma frequency is 3.72 eV at 4° from [10−1], 3.69 along b and 3.66 at 23° from the normal to the bc plane, with a root mean square of 3.69. On their own k-mesh, these sums have 0.33 states per eV and atom at the Fermi level.", "The resistivity times λ is 22.3 × 10⁻¹⁶ Ω m² at 10° from [10−1], 23.3 at 23° from [101] and 24.3 along b, with a harmonic mean of 23.3."]}, "run_times": {"this_property": ["r²SCAN single point with band energies, 21 runs (20 atoms, 96 k-points): from 39 s (bands at 53 k-points) to 5.0 min (bands at 863 k-points) on 16 vCPUs (Intel Xeon), summing to 53 min.", "BoltzTraP2, band interpolation and Boltzmann transport, 5 runs (20 atoms, 8 bands): from 3 s (53 irreducible k-points) to 33 s (2,528 irreducible k-points) on 4 vCPUs (AMD EPYC), summing to 53 s.", "BoltzTraP2, band interpolation and Boltzmann transport (20 atoms, 8 bands, 6,902 irreducible k-points): 2.0 min on 32 vCPUs (AMD EPYC).", "Together these used 15 vCPU-hours."]}}